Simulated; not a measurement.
{"formula": "Na2Sc2ZrSe6", "space_group": "C2/m", "property": "effective masses", "method": {"name": "r²SCAN+rVV10 without spin–orbit coupling or phonons, as the bare bands' conductivity masses, averaged over each edge's carriers at 300 K", "program": "The DFT code and BoltzTraP2 26.3.1", "known_error": "In our tests against HSE06 with spin–orbit coupling, r²SCAN's mean masses were 8% off for the electrons of 12 semiconductors and 13% off for the holes of nine, which were mostly too light."}, "notes": ["A carrier's mass is the harmonic mean over directions.", "The distance to the next band is the least at one k-point, among the states within 0.1 eV of the edge.", "Coordinates of k are in the reciprocal axes of the conventional cell.", "The remaining notes are on the crystal's structure and ground state.", "The gap in r²SCAN+rVV10 is typically 20 to 30% too narrow, by our tests."], "values": {"electron_mass_mₑ": 0.68, "electron_masses_by_direction_mₑ": {"at 3° from a": 0.49, "along b": 0.62, "at 3° from the normal to the ab plane": 1.3}, "electron_density_of_states_mass_mₑ": 1.8, "effective_density_of_conduction_states_at_300_K_per_cm3": 5.8e+19, "conduction_bottom_at": "zone-boundary point k = (0.5, 0.5, −0.5)", "distance_to_the_next_conduction_band_eV": 0.21, "hole_mass_mₑ": 0.52, "hole_masses_by_direction_mₑ": {"along a": 0.35, "along b": 0.36, "normal to the ab plane": 6.7}, "hole_density_of_states_mass_mₑ": 1.2, "effective_density_of_valence_states_at_300_K_per_cm3": 3.4e+19, "valence_top_at": "Γ", "distance_to_the_next_valence_band_eV": 0.0}, "structure": {"cell": {"a": 6.696, "b": 11.592, "c": 7.264, "beta": 107.98}, "sites": [["Na", "4g", 0, 0.1669, 0], ["Sc", "4h", 0, 0.3329, 0.5], ["Zr", "2c", 0, 0, 0.5], ["Se", "4i", 0.2591, 0, 0.2792], ["Se", "8j", 0.2405, 0.1652, 0.7215]], "relaxed_in": "r²SCAN+rVV10", "starting_structure": "a calculated one from the Alexandria database"}, "ground_state": {"method": "r²SCAN+rVV10", "program": "dft", "energy_above_hull_meV_per_atom": 6, "magnetic_order": "none"}, "run_times": {"this_property": ["r²SCAN+rVV10 single point with band energies, 6 runs (11 atoms, 32 k-points): from 7 s (bands at 63 k-points) to 46 s (bands at 320 k-points) on 16 vCPUs, summing to 99 s.", "BoltzTraP2, band interpolation and Boltzmann transport (11 atoms, 6 bands, 715 irreducible k-points): 27 s on 4 vCPUs (Intel Xeon).", "Together these used 28 vCPU-minutes."]}}